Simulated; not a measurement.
{"formula": "InAl4Sb5", "space_group": "Imm2", "property": "point defect", "of": {"defect": "Sb vacancy", "site": ["Sb", "2b", 0, 0.5, 0.2244]}, "method": {"name": "DD-RSH-CAM supercell at one k-point, with the atoms held where r²SCAN+rVV10 left them after a search in PBEsol, and corrected for its size", "program": "Our DFT code for the hybrid's energies, with VASP 6.6.1 for the search and the defect's orbitals, our DFT code for the band gap and the permittivities, and pydefect 0.10.1 for the correction", "known_error": "Seven anion vacancies' levels were 0.2 eV from measured ones on average. Those checks against measurement, and any on this hybrid's levels in the notes, took its energies from VASP, and weren't repeated with our DFT code's, which are used here."}, "notes": ["The remaining notes are on the crystal's structure and ground state.", "The gap in r²SCAN+rVV10 is typically 20 to 30% too narrow, by our tests.", "With spin–orbit coupling a gap in r²SCAN+rVV10 is usually too narrow, so it needn't be nearer the real one than the gap without."], "caution": "Some of these results are doubtful; see the notes after them.", "values": {"host_band_gap_eV": 1.62, "stable_charges": [1, -1, -3], "further_charges_may_be_stable": true, "transition_levels": [{"charges": "+1/-1", "above_valence_band_eV": 0.66, "below_conduction_band_eV": 0.97}, {"charges": "-1/-3", "above_valence_band_eV": 1.37, "below_conduction_band_eV": 0.25}]}, "structure": {"cell": {"a": 4.401, "b": 22.021, "c": 6.23}, "sites": [["In", "2a", 0, 0, 0], ["Al", "4d", 0, 0.2021, 0.0005], ["Al", "4d", 0, 0.3975, 0.9989], ["Sb", "2b", 0, 0.5, 0.2244], ["Sb", "4d", 0, 0.1053, 0.2564], ["Sb", "4d", 0, 0.3, 0.2548]], "relaxed_in": "r²SCAN+rVV10", "starting_structure": "a calculated one, made by putting other elements into a structure from the Materials Project or the Crystallography Open Database and relaxing it with the learned potential PET-OMat"}, "ground_state": {"method": "r²SCAN+rVV10", "program": "our DFT code", "energy_above_hull_meV_per_atom": 3, "magnetic_order": "none"}, "notes_on_the_results": {"notes": ["Charges from +3 to −3 were calculated, in a supercell of 50 atoms whose images lie 10.8 Å apart. There, at one mean-value k-point, away from Γ, VASP relaxed 21 defect structures with PBEsol, and then, with r²SCAN+rVV10, the best at each charge that the defect held. A relaxation stops, often at its first step in the second functional, once it is predicted to gain under 4 meV more in the first or 8 meV in the second, and that gain is counted. One that runs out of steps may have up to 50 meV left. The size correction (after Kumagai and Oba) uses a static permittivity of 12.3. Of three sites it is on the one that is lowest at a charge of +3, by 0.28 and 0.55 eV in PBEsol. Its other charges were started only there, and on another site its levels may differ.", "VASP then ran DD-RSH-CAM on five of the defect's structures and on the perfect cell, with the atoms held. Those are the states that were stable in r²SCAN or might become so, and the hybrid hasn't tested any other charge. The valence-band top is the perfect cell's highest level, moved by r²SCAN's step from its k-point to the true top, and the gap of 1.6 eV is DD-RSH-CAM's by our DFT code. These values leave out spin–orbit coupling, which narrows the ground state's gap by 0.18 eV. DD-RSH-CAM's share of exact exchange falls from 100% at short range to 9% at long range, which is the inverse of the crystal's electronic permittivity, and is half way between at 0.4 Å. Our DFT code then ran each of VASP's DD-RSH-CAM supercells again, with its own PAW files, starting from VASP's spins, and sought no other spin. The hybrid's energies and forces, the potentials for its size corrections and the perfect cell's levels are all our DFT code's. VASP's runs give only the shapes and heights of the defect's orbitals, which decide whether a state counts, and the atoms' shares of the spin.", "As the Fermi level rises through the gap, the defect's charge goes from +1 to −1, then −3. (+1/−1) lies 0.66 eV above the valence-band top and 0.97 eV below the conduction-band bottom. It takes more than one electron at once (negative U), and there the charge 0 lies 0.13 eV higher. (−1/−3) lies 1.37 eV above the valence-band top and 0.25 eV below the conduction-band bottom. It takes more than one electron at once, but there the charge −2 lies 0.04 eV higher, so near that a negative U isn't shown.", "Counting from the valence-band top, the study from r²SCAN+rVV10's energies, in HSE06's gap of 1.6 eV, has (+1/−1) at 0.56 eV; (−1/−2) at 1.28 eV; (−2/−3) at 1.29 eV. That puts (+1/−1) 1.04 eV, (−1/−2) 0.32 eV and (−2/−3) 0.31 eV below HSE06's conduction-band bottom.", "At a charge of +1, its 2 nearest Al (at first 2.66 Å away) move by 0.2 to 0.4 Å outwards, and its 2 nearest In (at first 2.79 Å away) move about 0.65 Å inwards. At a charge of −1, its 2 nearest Al (at first 2.66 Å away) move about 0.55 Å inwards, and its 2 nearest In (at first 2.79 Å away) move about 0.5 Å inwards. At a charge of −3, its 2 nearest Al (at first 2.66 Å away) move about 0.75 Å inwards, and its 2 nearest In (at first 2.79 Å away) move about 0.75 Å inwards.", "That near the conduction-band bottom, and at so high a charge, (−1/−3) may not lie in the gap at all, given the error of the correction for the cell's size. Not every starting structure settled in the search for a distortion that traps a hole at a charge of −1, so a lower state at a charge of 0 may have been missed."]}, "run_times": {"this_property": ["Our DFT code, r²SCAN DFPT permittivity and Born charges with their ground state (10 atoms, 80 k-points, 280-point k-mesh for the density and further k-points of its own for the field's response): 1.8 min on 16 vCPUs (AMD EPYC).", "Our DFT code, RPA@r²SCAN dielectric matrix at one q-point with its ground state (10 atoms, 4 k-points, 1,260 empty bands, 150 eV screening cutoff): 37 s on 16 vCPUs (AMD EPYC).", "Our DFT code, DD-RSH-CAM single point (10 atoms, 64 k-points): 1.8 min on 16 vCPUs (AMD EPYC).", "Our DFT code, DD-RSH-CAM's screened stand-in single point with band energies (10 atoms, 64 k-points, bands at 3 k-points): 2.9 min on 16 vCPUs (AMD EPYC).", "Our DFT code, r²SCAN single point, 2 runs (10 atoms): 10 s (25 k-points) and 25 s (120 k-points) on 4 vCPUs (Intel Xeon).", "Our DFT code, r²SCAN single point with band energies, 5 runs (10 atoms): from 6 s (25 k-points, bands at 7 k-points) to 62 s (25 k-points, bands at 63 k-points) on 4 vCPUs, summing to 1.8 min.", "Our DFT code, HSE06 single point with band energies (10 atoms, 64 k-points, bands at 3 k-points): 3.0 min on 16 vCPUs (AMD EPYC).", "Our DFT code, r²SCAN DFPT Γ-point phonons, permittivity and Born charges with their ground state (10 atoms, 80 k-points, 280-point k-mesh for the density and further k-points of its own for the field's response): 2.2 min on 16 vCPUs (AMD EPYC).", "pydefect, finite-size charge corrections, 32 runs: 2 to 3 s each on 4 vCPUs, summing to 73 s.", "Our DFT code, DD-RSH-CAM single point of a supercell, 6 runs (1 k-point): from 2.0 min (50 atoms) to 8.6 min (49 atoms, spin-polarised) on 4 vCPUs (Intel Xeon), summing to 25 min.", "Its runs, timed or not, include those on the perfect crystal, and the semilocal search for the defect's structures."]}}